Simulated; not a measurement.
{"formula": "TbCuS2", "space_group": "P2_1/c", "property": "surface energy and band edges", "of": {"face": "(0 0 1)", "termination": "half a plane of S, with Cu at 0.34 Å beneath it as cut"}, "method": {"name": "r²SCAN on a slab, with HSE06 for the band edges that are marked so", "program": "our DFT code", "known_error": "In our tests on ten faces, ionisation energies were on average 0.4 eV off in HSE06 and 0.8 in r²SCAN, and up to 1.1 and 1.7 too low (MgO), and seven faces' affinities 0.3 and 0.4 eV off on average, and up to 0.9 and 1.2; the surface energy is untested."}, "notes": ["The cut leaves half of one plane on each side, and a face that ends in a whole plane can have very different values.", "The cut breaks 13.4 Tb–S (2.80 to 3.01 Å) and 4.5 Cu–S (2.39 Å) bonds per nm², besides 4.5 Tb–Cu (3.28 Å) and 2.2 Cu–Cu (2.51 Å) contacts, for the two new faces together.", "The band edges leave out the 4f levels of Tb, which may really lie in the gap and set the ionisation energy or the affinity.", "The slab is bare and stoichiometric. A learned potential (PET-OMat) chose its cut and starting positions, from which r²SCAN relaxed it, with its middle held. A reconstruction may have been missed.", "The remaining notes are on the crystal's structure and ground state.", "Tb is calculated as trivalent, with its 4f electrons held in the core, so their moment and levels are left out. Its PAW file is pslibrary's, regenerated with an added f projector that was set by agreement with VASP.", "r²SCAN puts Cu's and Ag's filled d levels too high, so such a compound's gap is typically 0.6 to 1.1 eV too narrow, and can close."], "caution": "The crystal's structure or ground state is in some doubt; see the notes after the results.", "structure": {"cell": {"a": 6.382, "b": 7.006, "c": 6.731, "beta": 97.46}, "sites": [["Tb", "4e", 0.1932, 0.0492, 0.3019], ["Cu", "4e", 0.4174, 0.6574, 0.4459], ["S", "4e", 0.0762, 0.7266, 0.4975], ["S", "4e", 0.4108, 0.115, 0.7198]], "relaxed_in": "r²SCAN", "starting_structure": "a measured one from the Crystallography Open Database", "slab": {"atoms": 48, "thickness_A": 20.0, "surface_cell": {"a": 6.38, "b": 7.01, "gamma": 90.0}}}, "values": {"surface_energy_J_per_m2": 0.74, "ionisation_energy_eV": 5.42, "electron_affinity_eV": 3.93, "ionisation_energy_hse06_eV": 5.94, "electron_affinity_hse06_eV": 3.76, "gap_at_face_eV": 1.49, "tensile_surface_stress_averaged_over_directions_N_per_m": -0.6, "outer_atoms_move_out_from_slab_middle_A": {"S": -0.05}}, "ground_state": {"method": "r²SCAN", "program": "our DFT code", "energy_above_hull_meV_per_atom": 0, "magnetic_order_without_4f_moments": "none"}, "notes_on_the_results": {"notes": ["The remaining notes are on the crystal's structure and ground state.", "Learned potentials relaxed some other structures of this formula and put them higher, and DFT didn't calculate them, so one may still be lower."]}, "run_times": {"this_property": ["The learned potential PET-OMat, first guess at the structure, which DFT may not use (16 atoms): 7 s on 4 vCPUs (AMD EPYC).", "The learned potential PET-OMat, screening and relaxations of candidate slabs, 3 runs (at most 128 atoms): from 51 s (1 face) to 5.5 min (14 faces) on 16 vCPUs (Intel Xeon), summing to 7.7 min.", "Our DFT code, r²SCAN relaxation in a fixed cell, 6 runs (cell with vacuum): from 24 s (48 atoms, 9 k-points, 4 steps) to 2.8 min (96 atoms, 6 k-points, 7 steps) on 16 vCPUs (Intel Xeon), summing to 7.6 min.", "Our DFT code, r²SCAN single point, 6 runs (cell with vacuum): from 17 s (32 atoms, 12 k-points) to 86 s (64 atoms, 6 k-points) on 16 vCPUs (Intel Xeon), summing to 5.4 min.", "Our DFT code, r²SCAN single point, 6 runs: from 33 s (16 atoms, 48 k-points) to 82 s (64 atoms, 2 k-points, cell with vacuum) on 4 vCPUs (Intel Xeon), summing to 5.1 min.", "Our DFT code, r²SCAN single point with band energies, 3 runs (cell with vacuum): from 81 s (48 atoms, 12 k-points, bands at 20 k-points) to 3.5 min (96 atoms, 6 k-points, bands at 14 k-points) on 16 vCPUs (Intel Xeon), summing to 6.6 min.", "Our DFT code, r²SCAN single point with band energies, 2 runs (16 atoms, bands at 1 k-point): 16 s (24 k-points) and 27 s (60 k-points) on 4 vCPUs (Intel Xeon).", "Our DFT code, HSE06 single point with band energies (16 atoms, 60 k-points, bands at 1 k-point): 5.3 min on 16 vCPUs (Intel Xeon).", "Our DFT code, HSE06 single point (64 atoms, 2 k-points, cell with vacuum): 85 min on 32 vCPUs (Intel Xeon).", "Our DFT code, HSE06 single point, 2 runs (32 atoms, 4 k-points, cell with vacuum): 7.3 to 8.2 min each on 16 vCPUs (Intel Xeon).", "Together these used 59 vCPU-hours.", "These runs were for 3 cuts of its faces together."]}}